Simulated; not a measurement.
{"series": "Ions by the loss of H from HfHₙCl, in the gas", "what_changes": "the number of H ligands, n", "about": "These values are gathered from the members' own records, and the series may have further members that aren't given here. A pair of members is compared in the methods that have both. The methods disagree on it if two put it in opposite orders, each by more than any stated margin, and it's otherwise too close to tell if one is within that margin. Signs are counted likewise. A percentage is null where the mean size is within the margin. Agreement between methods doesn't show that they're right.", "quantities": [{"quantity": "the threshold at 0 K of dissociative attachment, with the electron on what is lost, in eV", "methods_and_checks": ["A threshold is the least energy that an electron has to bring for the parts at rest, with no barrier or resonance calculated, and a negative one means that the step gives out energy. Single points in PySCF, in a triple-zeta basis with diffuse functions (quadruple zeta for CCSD(T)), on ωB97X-D3(BJ) structures, with a shared spin–orbit shift and, unless the value is vertical, zero-point energy. A member may never have been made. Each ion has the lowest form that any start reached. Other isomers weren't searched for, and may lie lower. Thresholds of attachment aren't checked against measurements."], "members": [{"member": "e⁻ + HfHCl → HfCl + H⁻", "note": "In ωB97M-V, HfHCl is a mixture of spins (⟨S²⟩ is 0.26, against 0.00 for a pure singlet), and no energy is corrected for that. In the reference determinant of B2GP-PLYP-D3(BJ), HfCl is a mixture of spins (⟨S²⟩ is 0.90, against 0.75 for a pure doublet), which makes B2GP-PLYP-D3(BJ) less sure.", "ωB97M-V": 2.11, "PBE0-D3(BJ)": 2.28, "r²SCAN-D4": 2.33, "B2GP-PLYP-D3(BJ)": 2.27, "CCSD(T)": 2.09}, {"member": "e⁻ + HfH2Cl → HfHCl + H⁻", "note": "In ωB97M-V, HfHCl is a mixture of spins (⟨S²⟩ is 0.26, against 0.00 for a pure singlet), and no energy is corrected for that.", "ωB97M-V": 2.33, "PBE0-D3(BJ)": 2.52, "r²SCAN-D4": 2.53, "B2GP-PLYP-D3(BJ)": 2.62, "CCSD(T)": 2.37}, {"member": "e⁻ + HfH3Cl → HfH2Cl + H⁻", "ωB97M-V": 2.6, "PBE0-D3(BJ)": 2.63, "r²SCAN-D4": 2.57, "B2GP-PLYP-D3(BJ)": 2.77, "CCSD(T)": 2.62}], "agreement": {"margin": 0.05, "all methods": {"on_each_member's_sign": {"agree": 3, "disagree": 0}, "on_each_pair's_order": {"agree": 2, "disagree": 0, "too_close_to_tell": 1}}, "PBE0-D3(BJ) against ωB97M-V": {"on_each_member's_sign": {"agree": 3, "disagree": 0}, "on_each_pair's_order": {"agree": 3, "disagree": 0}, "mean_difference": 0.13, "mean_absolute_difference_as_percent_of_the_mean_size": 5.5, "mean_absolute_difference_in_changes_between_members_as_percent_of_their_mean_size": 32.7}, "r²SCAN-D4 against ωB97M-V": {"on_each_member's_sign": {"agree": 3, "disagree": 0}, "on_each_pair's_order": {"agree": 2, "disagree": 0, "too_close_to_tell": 1}, "mean_difference": 0.13, "mean_absolute_difference_as_percent_of_the_mean_size": 6.4, "mean_absolute_difference_in_changes_between_members_as_percent_of_their_mean_size": 51.0}, "B2GP-PLYP-D3(BJ) against ωB97M-V": {"on_each_member's_sign": {"agree": 3, "disagree": 0}, "on_each_pair's_order": {"agree": 3, "disagree": 0}, "mean_difference": 0.207, "mean_absolute_difference_as_percent_of_the_mean_size": 8.8, "mean_absolute_difference_in_changes_between_members_as_percent_of_their_mean_size": 26.5}, "CCSD(T) against ωB97M-V": {"on_each_member's_sign": {"agree": 3, "disagree": 0}, "on_each_pair's_order": {"agree": 3, "disagree": 0}, "mean_difference": 0.0133, "mean_absolute_difference_as_percent_of_the_mean_size": 1.1, "mean_absolute_difference_in_changes_between_members_as_percent_of_their_mean_size": 12.2}}}, {"quantity": "the threshold at 0 K of dissociative ionisation, in eV", "methods_and_checks": ["A threshold is the least energy that an electron has to bring for the parts at rest, with no barrier or resonance calculated, and a negative one means that the step gives out energy. Single points in PySCF, in a triple-zeta basis with diffuse functions (quadruple zeta for CCSD(T)), on ωB97X-D3(BJ) structures, with a shared spin–orbit shift and, unless the value is vertical, zero-point energy. A member may never have been made. Each ion has the lowest form that any start reached. Other isomers weren't searched for, and may lie lower. The check that follows covers only the members that are marked as within it. On 16 measured thresholds of dissociative ionisation (of halomethanes, three hydrides and three carbonyls), ωB97M-V is off by a mean of 0.25 eV (2.1%), which passes the limit of 3% that was set beforehand, as do its trends."], "members": [{"member": "e⁻ + HfHCl → HfCl⁺ + H + 2 e⁻", "note": "In ωB97M-V, HfHCl is a mixture of spins (⟨S²⟩ is 0.26, against 0.00 for a pure singlet), and no energy is corrected for that. In ωB97M-V, HfCl⁺ is a mixture of spins (⟨S²⟩ is 0.39, against 0.00 for a pure singlet), and no energy is corrected for that.", "ωB97M-V": 9.86, "PBE0-D3(BJ)": 9.78, "r²SCAN-D4": 9.84, "B2GP-PLYP-D3(BJ)": 9.75, "CCSD(T)": 9.89}, {"member": "e⁻ + HfH2Cl → HfHCl⁺ + H + 2 e⁻", "ωB97M-V": 10.37, "PBE0-D3(BJ)": 10.23, "r²SCAN-D4": 10.32, "B2GP-PLYP-D3(BJ)": 10.25, "CCSD(T)": 10.36}, {"member": "e⁻ + HfH3Cl → HfH2Cl⁺ + H + 2 e⁻", "ωB97M-V": 10.77, "PBE0-D3(BJ)": 10.61, "r²SCAN-D4": 10.71, "B2GP-PLYP-D3(BJ)": 10.68, "CCSD(T)": 10.76}], "agreement": {"margin": 0.05, "all methods": {"on_each_member's_sign": {"agree": 3, "disagree": 0}, "on_each_pair's_order": {"agree": 3, "disagree": 0}}, "PBE0-D3(BJ) against ωB97M-V": {"on_each_member's_sign": {"agree": 3, "disagree": 0}, "on_each_pair's_order": {"agree": 3, "disagree": 0}, "mean_difference": -0.127, "mean_absolute_difference_as_percent_of_the_mean_size": 1.2, "mean_absolute_difference_in_changes_between_members_as_percent_of_their_mean_size": 8.8}, "r²SCAN-D4 against ωB97M-V": {"on_each_member's_sign": {"agree": 3, "disagree": 0}, "on_each_pair's_order": {"agree": 3, "disagree": 0}, "mean_difference": -0.0433, "mean_absolute_difference_as_percent_of_the_mean_size": 0.4, "mean_absolute_difference_in_changes_between_members_as_percent_of_their_mean_size": 4.4}, "B2GP-PLYP-D3(BJ) against ωB97M-V": {"on_each_member's_sign": {"agree": 3, "disagree": 0}, "on_each_pair's_order": {"agree": 3, "disagree": 0}, "mean_difference": -0.107, "mean_absolute_difference_as_percent_of_the_mean_size": 1.0, "mean_absolute_difference_in_changes_between_members_as_percent_of_their_mean_size": 3.3}, "CCSD(T) against ωB97M-V": {"on_each_member's_sign": {"agree": 3, "disagree": 0}, "on_each_pair's_order": {"agree": 3, "disagree": 0}, "mean_difference": 0.00333, "mean_absolute_difference_as_percent_of_the_mean_size": 0.2, "mean_absolute_difference_in_changes_between_members_as_percent_of_their_mean_size": 4.4}}}, {"quantity": "the threshold at 0 K of dissociative attachment, with the electron on what remains, in eV", "methods_and_checks": ["A threshold is the least energy that an electron has to bring for the parts at rest, with no barrier or resonance calculated, and a negative one means that the step gives out energy. Single points in PySCF, in a triple-zeta basis with diffuse functions (quadruple zeta for CCSD(T)), on ωB97X-D3(BJ) structures, with a shared spin–orbit shift and, unless the value is vertical, zero-point energy. A member may never have been made. Each ion has the lowest form that any start reached. Other isomers weren't searched for, and may lie lower. Thresholds of attachment aren't checked against measurements."], "members": [{"member": "e⁻ + HfHCl → HfCl⁻ + H", "note": "In ωB97M-V, HfHCl is a mixture of spins (⟨S²⟩ is 0.26, against 0.00 for a pure singlet), and no energy is corrected for that.", "ωB97M-V": 2.55, "PBE0-D3(BJ)": 2.36, "r²SCAN-D4": 2.42, "B2GP-PLYP-D3(BJ)": 2.42, "CCSD(T)": 2.43}, {"member": "e⁻ + HfH2Cl → HfHCl⁻ + H", "ωB97M-V": 2.15, "PBE0-D3(BJ)": 2.19, "r²SCAN-D4": 2.31, "B2GP-PLYP-D3(BJ)": 2.12, "CCSD(T)": 2.06}, {"member": "e⁻ + HfH3Cl → HfH2Cl⁻ + H", "note": "In ωB97M-V, HfH2Cl⁻ is a mixture of spins (⟨S²⟩ is 0.19, against 0.00 for a pure singlet), and no energy is corrected for that.", "ωB97M-V": 2.58, "PBE0-D3(BJ)": 2.46, "r²SCAN-D4": 2.46, "B2GP-PLYP-D3(BJ)": 2.57, "CCSD(T)": 2.45}], "agreement": {"margin": 0.05, "all methods": {"on_each_member's_sign": {"agree": 3, "disagree": 0}, "on_each_pair's_order": {"agree": 2, "disagree": 0, "too_close_to_tell": 1}}, "PBE0-D3(BJ) against ωB97M-V": {"on_each_member's_sign": {"agree": 3, "disagree": 0}, "on_each_pair's_order": {"agree": 2, "disagree": 0, "too_close_to_tell": 1}, "mean_difference": -0.09, "mean_absolute_difference_as_percent_of_the_mean_size": 4.8, "mean_absolute_difference_in_changes_between_members_as_percent_of_their_mean_size": 53.5}, "r²SCAN-D4 against ωB97M-V": {"on_each_member's_sign": {"agree": 3, "disagree": 0}, "on_each_pair's_order": {"agree": 2, "disagree": 0, "too_close_to_tell": 1}, "mean_difference": -0.03, "mean_absolute_difference_as_percent_of_the_mean_size": 5.6, "mean_absolute_difference_in_changes_between_members_as_percent_of_their_mean_size": 67.4}, "B2GP-PLYP-D3(BJ) against ωB97M-V": {"on_each_member's_sign": {"agree": 3, "disagree": 0}, "on_each_pair's_order": {"agree": 2, "disagree": 0, "too_close_to_tell": 1}, "mean_difference": -0.0567, "mean_absolute_difference_as_percent_of_the_mean_size": 2.3, "mean_absolute_difference_in_changes_between_members_as_percent_of_their_mean_size": 27.9}, "CCSD(T) against ωB97M-V": {"on_each_member's_sign": {"agree": 3, "disagree": 0}, "on_each_pair's_order": {"agree": 2, "disagree": 0, "too_close_to_tell": 1}, "mean_difference": -0.113, "mean_absolute_difference_as_percent_of_the_mean_size": 4.7, "mean_absolute_difference_in_changes_between_members_as_percent_of_their_mean_size": 9.3}}}]}